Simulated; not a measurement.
{"material": "amorphous SiO₂/largely crystalline HfO₂ with an oxide layer of 50% Ca and 50% Sm", "family": "dipole layers between amorphous silica and largely crystalline hafnia", "design": {"dopant": "Sm", "codopant": "Ca", "share": 50}, "added_cations_1e14_per_cm2": {"Ca": 3.63, "Sm": 3.63}, "method": "Learned potentials made this structure. NEP89 quenched the two films, and PET-MAD relaxed them, and then, with every mass set to 25 u, melted the middle of the stack at 5000 K, held it at 3200 K for 4.5 ps, cooled it to 1400 K in 9 ps and then to 100 K, and relaxed it. r²SCAN in our DFT code at 500 eV (PAW, Γ point, dipole correction) then relaxed it for up to 12 steps, towards 0.12 eV/Å. Atoms tagged 0 stayed where the potentials put them, and those tagged 2 moved as one body. The undoped stacks' and crystalline oxides' values were calculated beforehand in our DFT code, with the same PAW files. A threshold shift is the vacuum step of a blank, which is the same stack with a layer of HfO₂, less this stack's. The learned potential is poor for open 4f shells, so it melted Y in place of Sm, and only the DFT relaxation tells the two apart. There Sm is trivalent, with its 4f electrons held in the core, so their levels are left out of the gap.", "check_against_measurements": "This method missed its check: for six elements, differences between mean shifts were 0.32 V off, where 0.25 was allowed and predicting no change gives 0.44. That supports a large change's direction, and not its size. The other quantities are unchecked. No measured shift was compared for Ca. No measured shift was compared for Sm.", "limits": "There is no silicon channel, gate metal or fixed charge, and the layer was put at the interface by hand. The potentials have no explicit long-range electrostatics. PET-MAD's energies favour large dipoles more than r²SCAN's do, so it probably exaggerates differences between layers. The slab's free faces can set its gap. The melt's height is fixed by an assumed volume for each oxide, which the added thickness mostly repeats.", "note": "This is one small glass. Its step scatters from glass to glass by 0.6 to 1.2 V, depending on the layer, so only the mean of many is a prediction. A state's shares are as our DFT code divides it among the atoms, and another division would give other shares.", "caution": "Some of these results are doubtful; see the notes after them.", "zero_of_the_shifts": "The blank only adds HfO₂ to HfO₂, which should shift nothing, yet its vacuum step lies 0.26 ± 0.05 V from that of the stack with no layer, for an unknown cause. So the zero of these shifts is unsure by about that much, and those from the blank were mostly more negative than the measured ones.", "threshold_shift_of_all_cells_V": {"mean": -0.645, "standard_error": 0.078, "cells": 128, "mean_from_the_stack_with_no_layer": -0.38}, "r2SCAN": {"vacuum_step_hafnia_less_silica_eV": -0.159, "slab_gap_eV": 3.774, "highest_filled_state_shares": {"O": 0.96, "Si": 0.0, "Hf": 0.04, "Ca": 0.0, "Sm": 0.0}, "lowest_empty_state_shares": {"O": 0.6, "Si": 0.23, "Hf": 0.08, "Ca": 0.04, "Sm": 0.05}, "threshold_shift_V": -1.21, "largest_force_left_eV_per_angstrom": 0.113, "dopants": {"Ca": {"effective_coordination_number": 5.53, "oxygen_bond_angstrom": 2.392, "share_of_its_oxygens_on_Si": 0.39, "share_of_its_oxygens_on_Hf": 0.65}, "Sm": {"effective_coordination_number": 5.49, "oxygen_bond_angstrom": 2.333, "share_of_its_oxygens_on_Si": 0.52, "share_of_its_oxygens_on_Hf": 0.71}}, "Si_O_Si_bridges": 40, "oxygens_on_one_Si": 15, "O_O_bonds": 0}, "structure_from_the_learned_potentials": {"cell_angstrom": [10.5, 10.5, 29.0], "elements": "O O Si O O O O Si Si O O Si O O O Si O O Si Si Si O O Si O O O Si O O Si Si O O O O O Si Si O O O Si Si O O Si O O Si O O O O O O O O O Si O Si Si O O O O Si Si O O Si Hf O O O Hf Hf O O O Hf O Hf O Hf Hf O O Hf Hf O O O O Hf O O O O Hf Hf O Hf Hf O O O O O O O O O Hf Hf Hf Hf O O O O O Hf O O Hf O O O O Hf O O O Hf Hf O O O Hf O O O O O O Ca O Sm Ca O Sm O O O O O Sm Ca Sm Ca", "tags": "100010111010110001101101111100110011101101010001000101011110010100001000112212121111212222222122211212122112112211121222122111111112122211221221111111111111111111", "positions_angstrom": [[9.716, 2.867, 10.307], [0.514, 7.755, 8.021], [7.578, 5.099, 6.06], [5.448, 2.96, 7.414], [10.257, 0.552, 11.39], [6.96, 9.418, 5.842], [8.707, 7.776, 11.6], [8.506, 3.542, 11.13], [2.69, 0.518, 9.486], [1.35, 4.02, 5.475], [1.872, 1.773, 12.774], [0.034, 3.964, 6.46], [1.332, 1.43, 9.536], [1.651, 5.973, 14.489], [3.249, 5.728, 5.706], [6.077, 6.374, 8.313], [7.47, 6.648, 5.486], [9.722, 6.286, 9.633], [10.292, 1.384, 9.971], [3.808, 7.034, 6.47], [5.84, 4.506, 10.507], [7.228, 3.726, 10.167], [5.039, 7.69, 5.641], [7.128, 1.072, 12.218], [0.538, 6.713, 11.908], [7.041, 0.909, 10.594], [5.951, 8.969, 10.246], [2.874, 5.235, 13.767], [6.71, 7.757, 7.746], [0.316, 5.029, 7.651], [6.45, 10.283, 9.647], [0.723, 0.601, 12.727], [4.504, 6.445, 7.844], [2.979, 3.756, 7.547], [5.726, 1.376, 12.914], [3.344, 0.095, 10.849], [8.942, 4.995, 11.764], [4.164, 3.02, 8.371], [9.567, 6.429, 11.226], [7.786, 10.172, 12.754], [4.05, 3.232, 5.223], [1.796, 5.971, 9.684], [5.555, 2.891, 5.807], [8.194, 8.582, 12.931], [9.461, 0.794, 8.654], [3.743, 1.508, 8.779], [9.966, 0.881, 7.124], [9.293, 8.688, 14.121], [0.534, 10.145, 6.812], [2.902, 4.169, 5.955], [2.411, 9.718, 8.551], [6.062, 6.052, 9.892], [6.595, 4.036, 5.295], [5.643, 4.748, 12.057], [0.008, 2.388, 6.847], [4.76, 8.782, 13.524], [5.636, 7.423, 15.805], [3.143, 0.883, 14.928], [3.105, 7.477, 11.52], [0.559, 6.25, 8.662], [9.084, 4.483, 5.894], [4.476, 7.736, 14.713], [1.488, 8.949, 7.465], [4.606, 3.831, 9.706], [8.576, 0.774, 6.314], [6.12, 1.372, 5.632], [6.996, 5.216, 7.595], [7.029, 0.372, 6.568], [2.075, 6.33, 11.269], [2.605, 8.134, 6.579], [6.599, 0.377, 8.193], [6.583, 7.89, 6.122], [10.377, 8.125, 17.585], [9.992, 6.791, 15.995], [6.39, 5.497, 23.769], [1.471, 0.249, 21.963], [3.334, 3.881, 19.489], [2.582, 8.996, 22.245], [7.739, 5.398, 20.101], [9.248, 3.747, 21.765], [3.163, 10.321, 18.081], [1.635, 2.316, 14.795], [7.124, 7.616, 13.623], [0.21, 2.505, 17.895], [3.948, 1.999, 23.733], [7.96, 7.224, 15.575], [10.496, 0.246, 23.35], [4.001, 0.25, 21.769], [9.196, 1.998, 23.725], [2.585, 1.999, 22.254], [7.832, 5.496, 22.241], [9.195, 5.502, 23.721], [6.392, 8.992, 23.77], [9.152, 3.844, 18.211], [1.139, 1.997, 23.777], [5.247, 0.243, 23.354], [3.998, 3.746, 21.77], [1.408, 3.937, 18.553], [9.516, 7.008, 18.948], [6.717, 3.744, 21.962], [3.331, 7.195, 19.241], [5.245, 7.244, 23.348], [0.272, 1.519, 19.655], [5.246, 3.745, 23.355], [7.834, 1.996, 22.247], [6.77, 3.681, 17.248], [2.556, 5.607, 20.204], [1.468, 3.747, 21.964], [7.821, 1.893, 20.055], [7.908, 9.127, 19.978], [9.246, 7.246, 21.758], [6.718, 0.245, 21.96], [3.5, 5.351, 17.853], [0.113, 3.465, 15.888], [2.489, 10.098, 16.298], [10.493, 3.747, 23.353], [7.493, 7.25, 19.268], [2.582, 5.498, 22.247], [1.138, 5.499, 23.771], [9.25, 0.25, 21.762], [5.342, 7.138, 18.913], [3.996, 7.244, 21.763], [6.391, 1.993, 23.774], [1.966, 0.182, 19.602], [7.923, 2.178, 15.16], [7.606, 5.171, 15.06], [9.078, 0.294, 19.526], [1.773, 7.417, 17.914], [1.442, 1.429, 16.688], [1.486, 9.706, 13.006], [0.634, 9.41, 16.01], [10.493, 7.246, 23.345], [0.228, 9.656, 18.949], [1.465, 7.247, 21.953], [3.948, 8.994, 23.72], [7.832, 8.995, 22.239], [7.24, 3.609, 19.221], [2.64, 8.879, 20.177], [6.716, 7.246, 21.952], [1.14, 8.993, 23.77], [8.469, 3.755, 16.127], [9.197, 8.997, 23.715], [3.946, 5.499, 23.725], [5.285, 3.941, 19.253], [4.2, 6.19, 14.074], [8.477, 8.875, 16.751], [8.016, 2.493, 12.332], [6.291, 3.51, 13.782], [9.114, 1.096, 17.62], [9.027, 0.228, 15.583], [5.292, 7.285, 11.814], [3.091, 8.326, 15.392], [3.757, 0.127, 12.879], [3.015, 3.818, 14.58], [10.465, 1.087, 14.111], [2.817, 1.999, 20.064], [7.459, 6.477, 17.435], [2.543, 5.026, 12.182], [5.494, 5.581, 17.151], [10.311, 5.159, 19.931], [0.887, 7.955, 14.221], [1.486, 5.403, 16.682]]}, "structure_after_r2SCAN": {"cell_angstrom": [10.5, 10.5, 29.0], "elements": "O O Si O O O O Si Si O O Si O O O Si O O Si Si Si O O Si O O O Si O O Si Si O O O O O Si Si O O O Si Si O O Si O O Si O O O O O O O O O Si O Si Si O O O O Si Si O O Si Hf O O O Hf Hf O O O Hf O Hf O Hf Hf O O Hf Hf O O O O Hf O O O O Hf Hf O Hf Hf O O O O O O O O O Hf Hf Hf Hf O O O O O Hf O O Hf O O O O Hf O O O Hf Hf O O O Hf O O O O O O Ca O Sm Ca O Sm O O O O O Sm Ca Sm Ca", "tags": "100010111010110001101101111100110011101101010001000101011110010100001000112212121111212222222122211212122112112211121222122111111112122211221221111111111111111111", "positions_angstrom": [[9.666, 2.884, 10.28], [0.514, 7.755, 8.021], [7.578, 5.099, 6.06], [5.448, 2.96, 7.414], [10.124, 0.554, 11.352], [6.96, 9.418, 5.842], [8.626, 7.753, 11.617], [8.438, 3.526, 11.11], [2.666, 0.53, 9.487], [1.35, 4.02, 5.475], [1.651, 1.783, 12.821], [0.034, 3.964, 6.46], [1.306, 1.438, 9.549], [1.386, 5.827, 14.582], [3.249, 5.728, 5.706], [6.077, 6.374, 8.313], [7.47, 6.648, 5.486], [9.689, 6.306, 9.603], [10.258, 1.402, 9.966], [3.808, 7.034, 6.47], [5.791, 4.526, 10.506], [7.157, 3.715, 10.153], [5.039, 7.69, 5.641], [7.009, 1.082, 12.222], [0.442, 6.664, 11.902], [6.809, 0.942, 10.606], [5.871, 8.939, 10.194], [2.644, 5.139, 13.879], [6.71, 7.757, 7.746], [0.316, 5.029, 7.651], [6.315, 10.293, 9.638], [0.524, 0.599, 12.732], [4.504, 6.445, 7.844], [2.979, 3.756, 7.547], [5.643, 1.406, 12.976], [3.3, 0.113, 10.857], [8.855, 4.989, 11.724], [4.164, 3.02, 8.371], [9.482, 6.421, 11.195], [7.632, 10.144, 12.695], [4.05, 3.232, 5.223], [1.751, 5.927, 9.714], [5.555, 2.891, 5.807], [7.997, 8.544, 12.92], [9.461, 0.794, 8.654], [3.743, 1.508, 8.779], [9.966, 0.881, 7.124], [8.995, 8.648, 14.188], [0.534, 10.145, 6.812], [2.902, 4.169, 5.955], [2.411, 9.718, 8.551], [6.051, 6.059, 9.889], [6.595, 4.036, 5.295], [5.548, 4.78, 12.043], [0.008, 2.388, 6.847], [4.523, 8.712, 13.54], [5.404, 7.498, 15.823], [2.812, 0.875, 15.072], [3.006, 7.422, 11.56], [0.559, 6.25, 8.662], [9.084, 4.483, 5.894], [4.212, 7.722, 14.759], [1.488, 8.949, 7.465], [4.564, 3.853, 9.695], [8.576, 0.774, 6.314], [6.12, 1.372, 5.632], [6.996, 5.216, 7.595], [7.029, 0.372, 6.568], [1.984, 6.272, 11.315], [2.605, 8.134, 6.579], [6.599, 0.377, 8.193], [6.583, 7.89, 6.122], [10.008, 8.018, 17.672], [9.622, 6.666, 16.057], [5.896, 5.357, 23.839], [0.977, 0.109, 22.033], [2.924, 3.729, 19.604], [2.088, 8.856, 22.315], [7.27, 5.269, 20.148], [8.754, 3.608, 21.835], [2.727, 10.282, 18.182], [1.304, 2.275, 14.876], [6.885, 7.574, 13.532], [-0.2, 2.387, 18.004], [3.453, 1.859, 23.804], [7.622, 7.206, 15.608], [10.001, 0.106, 23.42], [3.507, 0.11, 21.839], [8.702, 1.859, 23.795], [2.091, 1.859, 22.324], [7.338, 5.356, 22.312], [8.7, 5.362, 23.791], [5.897, 8.852, 23.84], [8.796, 3.766, 18.32], [0.644, 1.857, 23.847], [4.752, 0.104, 23.424], [3.504, 3.606, 21.84], [1.045, 3.789, 18.62], [9.131, 6.877, 19.009], [6.223, 3.605, 22.032], [2.944, 7.041, 19.341], [4.751, 7.104, 23.418], [-0.166, 1.402, 19.749], [4.752, 3.605, 23.425], [7.339, 1.856, 22.317], [6.458, 3.619, 17.278], [2.099, 5.468, 20.282], [0.974, 3.607, 22.034], [7.36, 1.765, 20.128], [7.465, 8.998, 20.035], [8.751, 7.106, 21.828], [6.224, 0.106, 22.03], [3.089, 5.285, 17.987], [-0.194, 3.435, 15.974], [2.124, 10.05, 16.393], [9.999, 3.607, 23.423], [7.092, 7.125, 19.31], [2.088, 5.359, 22.318], [0.643, 5.36, 23.841], [8.755, 0.111, 21.833], [4.953, 7.012, 18.978], [3.502, 7.104, 21.834], [5.896, 1.853, 23.844], [1.521, 0.042, 19.712], [7.707, 2.296, 15.178], [7.227, 5.17, 15.092], [8.618, 0.179, 19.619], [1.399, 7.333, 17.978], [0.929, 1.284, 16.695], [1.268, 9.699, 13.002], [0.308, 9.292, 16.085], [9.999, 7.106, 23.415], [-0.217, 9.545, 19.026], [0.97, 7.107, 22.023], [3.454, 8.855, 23.79], [7.338, 8.856, 22.31], [6.829, 3.48, 19.265], [2.18, 8.726, 20.243], [6.222, 7.106, 22.022], [0.645, 8.854, 23.84], [8.178, 3.841, 16.217], [8.703, 8.858, 23.785], [3.452, 5.36, 23.795], [4.86, 3.712, 19.247], [3.947, 6.113, 14.267], [8.144, 8.793, 16.821], [7.944, 2.47, 12.298], [6.159, 3.542, 13.793], [8.669, 1.032, 17.743], [8.741, 0.213, 15.651], [5.184, 7.293, 11.818], [2.83, 8.324, 15.429], [3.598, 0.181, 12.982], [2.797, 3.706, 14.645], [10.21, 1.07, 14.082], [2.362, 1.869, 20.155], [7.102, 6.406, 17.456], [2.404, 4.983, 12.267], [5.083, 5.471, 17.086], [9.904, 5.054, 20.038], [0.638, 7.878, 14.245], [1.109, 5.318, 16.798]]}, "notes_on_the_results": {"known_limit": "Where our DFT code holds a lanthanide's 4f shell in the core, it uses pslibrary's PAW files with an added f projector. That projector was set by agreement with VASP, so a repeat in VASP isn't wholly independent. "}, "run_times": ["melt and quench of 2 cells with the learned potential PET-MAD, 64 runs (162 atoms): 2,143 to 5,808 s each on 4 vCPUs (AMD EPYC, Intel Xeon).", "r²SCAN relaxation in our DFT code, 128 runs (162 atoms): 126 to 911 s each on 16 vCPUs (AMD EPYC, Intel Xeon).", "HSE06 single point in our DFT code, 4 runs (162 atoms): 661 to 1,191 s each on 16 vCPUs (AMD EPYC, Intel Xeon)."]}